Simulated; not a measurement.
{"formula": "InNbTe2", "space_group": "P-6m2", "property": "optical response and colour of a metal", "method": {"name": "r²SCAN+rVV10", "program": "dft", "known_error": "In our tests on 21 metals, its reflectance near 633 nm missed the measured one by 4 percentage points in the median, but by 19 to 28 in copper, TiN and AuAl₂, and in an earlier test by 38 in VN."}, "notes": ["The spectrum is that of independent particles, without local fields or spin–orbit coupling. The free electrons' damping isn't calculated, but taken as 0.1 eV. The transitions between bands are smeared by 0.1 eV, and their lifetimes, which would smooth peaks and dips, are left out.", "A reflectance is a flat surface's at normal incidence, and the colour is that of its mirror reflection in daylight. They and ε are means over polarisations. The film is free-standing and has that mean ε, and the sunlight is AM1.5G. The sphere is far smaller than the wavelength, and a value for a range is a mean over photon energy. The dip is the lowest clear local minimum from 390 to 750 nm, and its place is only rough.", "The lowest plasmon is taken as the first energy at which ε₁ rises through zero with an ε₂ under 2, or under 5 if that zero is sharp. The strongest peak of energy loss can lie far higher. Over 8 eV ε₁ often grazes zero, so the plasmon can be many eV wide, and another zero could have counted. Its energy hasn't been tested against measurement."], "values": {"unscreened_plasma_energy_of_free_electrons_eV": 2.8, "least_unscreened_plasma_energy_over_polarisations_eV": 2.4, "polarisation_of_plasmon_and_onset": "across c", "lowest_plasmon_eV": 16.69, "interband_onset_eV": null, "reflectance_percent": {"450 nm": 41, "550 nm": 39, "633 nm": 45, "650 nm": 44}, "permittivity_at_633_nm": {"ε1": 7.3, "ε2": 14}, "dip_in_reflectance": {"wavelength_nm": 410, "reflectance_percent": 35}, "interband_ε2": {"0.5 eV": 46, "0.75 eV": 44, "1 eV": 13, "1.25 eV": 7.7, "1.5 eV": 7.3, "2 eV": 13, "3 eV": 10, "5 eV": 11}, "colour_CIELAB": {"L*": 70, "a*": 4, "b*": 1, "C*": 4}, "sunlight_absorbed_by_an_opaque_piece_percent": 55, "daylight_through_a_10_nm_film_percent": 37, "width_of_hyperbolic_range_eV": 0.0, "absorption_of_a_small_sphere_in_water_um2_per_um3": {"400 to 700 nm": 14, "700 to 1350 nm": 7.5}, "mean_interband_ε2_from_800_to_2500_nm": 22}, "structure": {"cell": {"a": 3.628, "c": 10.003}, "sites": [["In", "1a", 0, 0, 0], ["Nb", "1d", "1/3", "2/3", 0.5], ["Te", "2g", 0, 0, 0.3178]], "relaxed_in": "r²SCAN+rVV10", "starting_structure": "a calculated one from the Alexandria database"}, "ground_state": {"method": "r²SCAN+rVV10", "program": "dft", "energy_above_hull_meV_per_atom": 105, "magnetic_order": "none"}, "notes_on_the_results": {"notes": ["The free electrons' plasma energy is 2.80 eV (3.0 across c and 2.4 along c). The plasmon is given for light polarised across c, where the crystal conducts best. That polarisation's ε₁ first rises through zero at 0.35 eV, but with an ε₂ of 58 that is too damped to count as a plasmon. The lowest zero that is sharp, or has little loss, is the plasmon at 16.69 eV.", "Up to 8 eV, the mean ε₂ of the transitions between bands has local peaks of 54 at 0.6 eV, 14 at 2.0 eV, 16 at 3.6 eV and 16 at 4.7 eV. For light polarised across c, the ε₂ of the transitions between bands is already over 1 at 0.3 eV, the lowest energy that is looked at, so no onset is given. A clear window, in which it stays under 1 just above the plasmon, is looked for only where the plasmon lies under 5 eV.", "At 633 nm, depending on the polarisation, it reflects 46% across c and 42% along c, a contrast of 4 points.", "Between 0.5 and 5 eV, a small sphere of it in water absorbs with its most prominent peak at 2.88 eV, where its cross-section for each volume is 19 μm² per μm³ and ε is 2.9 + 8.8i for the polarisation that absorbs most. By 5 eV that cross-section has risen further, to 48. The sphere's plasmon needs ε₁ near −3.5 and a small ε₂.", "From 3.63 eV to 4.67 eV, ε₁ is negative for one polarisation and positive for another, and that is the widest of several such stretches. But to count as hyperbolic it has to be larger in size than ε₂ in both, and no such range is 0.05 eV wide. Within that stretch it comes nearest at 3.92 eV, where ε is −2.7 + 11i across c and 7.8 + 22i along c."]}, "run_times": {"this_property": ["r²SCAN+rVV10 single point with independent-particle optics (4 atoms, 720 k-points, 67 bands, k·p interpolation between the k-points): 43 s on 4 vCPUs (AMD EPYC)."]}}